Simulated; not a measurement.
{"subject": "A step of wet etching: the Al–O bond of Al(OH)₂(H₂O)–OSi(OH)₃, attacked in water by F⁻, with 3 further water molecules", "context": "The cluster is a free molecule that stands for one site of a silicate of Al, with no lattice to hold it. A metal starts with at most four neighbours here, fewer than it has in many solids, and so may react far more easily than its film. Its levels include its uptake of water, which is taken to be fast, so they aren't like for like with a nonmetal's. It can take up only the case's own few waters, which it shares with any second metal, so it may still have too few. The etchant is met in ammonium fluoride and buffered HF. Clusters and etchants are crossed systematically, so this needn't be a workable etch, and one step's rate isn't a film's etch rate.", "cluster_smiles": "O[Si](O)(O)[O:2][Al:1]([OH])([OH])<-[OH2]", "etchant_smiles": "[F-:3]", "numbered_atoms": "1 is the centre, 2 leaves it, and 3 or an atom like it attacks. Protons on N, O, S and halogens are free to move, so the names are of the starting forms.", "total_charge": -1, "method": {"search": "A learned potential (OrbMol-v2), with a correction for the solvent that we fitted to DFT, searched at random for the complexes, intermediates and saddles, with protons passing directly or by way of the other molecules. It kept only paths on which the named etchant breaks the named bond, though a water may bind the centre too, and which leave the cluster's other bonds whole. So an attack by another of the molecules, on another bond or on a capping group may be faster. It also left out structures with a further bridge to a metal, which can be much lower. Most of that search ran on a quicker network that we taught to copy the potential, which then refined the lowest. A second search tried more of the waters on each metal, and other ways of sharing them and their protons, at the minima and saddles of the likelier paths, and a third did so again at those that then seemed to decide the barrier. DFT converged those that seemed clearly lower, and ωB97M-V chose among them. B3LYP-D4 binds each of a metal's ligands about 10 kJ/mol more weakly than ωB97M-V. That, and its liking for H₃O⁺, were then allowed for in choosing those forms, the paths and the side wells. All structures are closed shells, so no path by way of radicals, or of the solid's own electrons and holes, was searched.", "structures_and_vibrations": "B3LYP-D4 in PySCF, in a C-PCM continuum of water with SMD's radii (but at least 2 Å for metals), then converged the lowest candidates, followed each saddle downhill to both its ends by relaxations in short steps, and gave the vibrations, by differences of its forces. Its basis is def2-SVP on H to F, and def2-TZVP on heavier atoms without the main groups' f functions, with diffuse functions on N, chalcogens and halogens. Every structure, vibration and energy here is from DFT or beyond. ", "energies": "Final energies are single points by PySCF, in the def2-TZVPD basis with density fitting, in SMD's continuum of water at 25 °C, with SMD18's radii for Br and I and at least 2 Å for each metal. Elements past Kr have def2's scalar-relativistic core potentials, and there is no other relativity, no spin–orbit coupling and no counterpoise correction. The second continuum is C-PCM, with 1.2 times the van der Waals radii (1.32 Å for H, and at least 2.4 Å for metals) and no surface tensions. The values in a vacuum are on the same structures. There most ions with two or more negative charges don't bind their last electrons, which only the basis holds in. CCSD(T) is a composite estimate of its basis limit in a vacuum, with ωB97M-V's solvation energy added: Hartree–Fock in quadruple zeta, MP2's correlation extrapolated from triple and quadruple zeta (both by PySCF), and Psi4's DLPNO-CCSD(T) less its local MP2 in triple zeta, with its normal cut-offs, but for a tight one on pairs and looser ones on triples. The bases are jun-cc-pV(n+d)Z for H, B to F and Al to Cl, cc-pwCVnZ for the d block, and aug-cc-pwCVnZ less its highest diffuse shell for the heavier p block, with core potentials from Cu on. The d block's outer cores and the heavier p block's d shells are correlated, and other cores are frozen. On 14 small reactions of ours, the local approximation was 0.014 eV (0.6% of their mean size) from canonical CCSD(T) on average, and at most 0.04 eV (3%), and bound every complex a little too weakly.", "charges_and_bond_orders": "Charges, Wiberg's bond orders (both in intrinsic atomic orbitals) and frontier levels are ωB97M-V's in SMD. Atoms are numbered by their lines in that point's own structure, and angles are in degrees.", "free_energies": "A free energy adds to each method's energy the zero-point and thermal terms of a rigid rotor and harmonic oscillator, with Grimme's free-rotor entropy for soft modes, at 1 mol/L. Each state is the lowest arrangement that was found for it, with no symmetry number or entropy of conformers, so values are for one bond. Changes of conformer and of hydrogen bonds, the moves of protons away from an intermediate's centre or within the reactants' and products' complexes, and a metal's uptake of water are all taken to be fast.", "barriers_and_rates": "The barrier is the largest rise in free energy along the path, from the separate reactants, their complex, or any intermediate that is reached before that rise's top. B3LYP-D4, with estimated thermal terms, judges which minima off the path are so reached. But where such a minimum seemed deep enough to raise the barrier, and its way in lay within about 30 kJ/mol of that top, ωB97M-V at 25 °C settles it for all methods. Every method's barrier is along the path that is lowest by ωB97M-V, which needn't be its own lowest. Rates are Eyring's, with no tunnelling or recrossing. The continuum is that of pure water at 25 °C at every temperature, which is a rough stand-in for a hot or concentrated bath, and its own entropy is counted in the energy. Bringing molecules together costs a gas's entropy here, so a barrier from the separate reactants probably grows too fast with temperature, by roughly 15 kJ/mol in 100 K, and these rates give no reliable activation energy."}, "known_errors": "These calculations missed their check against measurements, in every method. On 31 measured rates of molecules in water, ωB97M-V's barriers are 13 kJ/mol (17%) off on average, which is over a hundredfold in rate. It orders 49 of 53 clearly different pairs of molecules' rates rightly, but its differences are about as far off as the measured ones are large. Against 19 etch rates of Si, Ge and their compounds, each taken as one site's barrier, it's 27 kJ/mol (30%) off, and orders only 16 of 21 clear pairs rightly, so it doesn't predict selectivities. Its 22 activation energies are 30 kJ/mol (51%) too low on average. No molecule tested an oxidation, fluoride's attack on Si, or any bond of Si or Ge but Si–O, and nothing tested HfO₂, ZrO₂, a low-k film or any III–V compound but AlN. For metals, ωB97M-V's barriers are 15 kJ/mol (29%) too low on average for eight exchanges on dissolved Al and Ga. Against nine etch rates of metals' oxides they are 44 (54%) too low, and order only 8 of 14 clear pairs rightly. In our own tests, three new searches in place of the one, with an earlier and less thorough way of following them up, moved 102 barriers by 4 kJ/mol (6%) on average, 13 of them by over 10, and by at most 26. Converging and vibrating the structures again in a triple-zeta basis on every atom moved 21 smaller cases' barriers by 1.2 kJ/mol (1.4%) on average, and by at most 4. The forces leave out the grid's response. Adding it, on a finer grid, moved 34 structures' free energies by 0.3 kJ/mol on average (0.4% of a typical barrier), and by at most 3.", "separate_reactants": {"about": "The zero of every level is the cluster alone at 1 mol/L, and the etchant together with its waters at 1 mol/L, each in the continuum. Its metal has taken up no more water there, so the other levels include any that it then binds.", "cluster": {"centre": "Al2", "centre's_charge": 1.58, "centre's_neighbours": [{"atoms": "Al2–O5", "group": "O(Si), which leaves", "length_ang": 1.746, "bond_order": 0.56, "charge": -1.08, "hydrogen_bonds_accepted": 0}, {"atoms": "Al2–O1", "group": "OH", "length_ang": 1.735, "bond_order": 0.66, "charge": -0.99, "hydrogen_bonds_accepted": 0, "angle_from_the_leaving_atom": 117}, {"atoms": "Al2–O3", "group": "OH", "length_ang": 1.735, "bond_order": 0.66, "charge": -0.99, "hydrogen_bonds_accepted": 0, "angle_from_the_leaving_atom": 111}, {"atoms": "Al2–O4", "group": "OH₂", "length_ang": 1.889, "bond_order": 0.37, "charge": -0.72, "hydrogen_bonds_accepted": 0, "angle_from_the_leaving_atom": 98}], "highest_filled_eV": -10.998, "lowest_empty_eV": 0.437}, "etchant_with_its_waters": {"molecules": "F⁻ + 3 H₂O", "highest_filled_eV": -11.043, "imaginary_modes_counted_as_real_per_cm": ["44i"]}}, "mechanism": "binding first: the metal takes a new group, beside its waters or in place of one, and the bond breaks afterwards", "lowest_path_found": [{"point": "the reactants' complex", "molecules": "AlSiH₇O₇ + F⁻ + 3 H₂O", "free_energy_at_25_C_kJ_per_mol": {"ωB97M-V": -14.0, "PBE0-D3(BJ)": -21.0, "r²SCAN-D4": -28.9, "LC-ωPBE-D3(BJ)": -8.3, "CCSD(T)": -7.9, "ωB97M-V in C-PCM": -25.7}, "energy_without_thermal_terms_by_ωB97M-V_kJ_per_mol": -103.4, "centre": "Al6", "centre's_charge": 1.56, "centre's_neighbours": [{"atoms": "Al6–O5", "group": "O(Si), which leaves", "length_ang": 1.733, "bond_order": 0.59, "charge": -1.07, "hydrogen_bonds_accepted": 0}, {"atoms": "Al6–O7", "group": "OH", "length_ang": 1.762, "bond_order": 0.57, "charge": -0.92, "hydrogen_bonds_accepted": 2, "angle_from_the_leaving_atom": 110}, {"atoms": "Al6–O8", "group": "OH", "length_ang": 1.736, "bond_order": 0.67, "charge": -0.98, "hydrogen_bonds_accepted": 0, "angle_from_the_leaving_atom": 118}, {"atoms": "Al6–O9", "group": "OH₂", "length_ang": 1.847, "bond_order": 0.42, "charge": -0.77, "hydrogen_bonds_accepted": 0, "angle_from_the_leaving_atom": 101}]}, {"point": "saddle 1", "what": "Between the two ends of its descents, Al6–F10 forms.", "unstable_mode_per_cm": "101i", "that_mode_mostly_changes": ["Al6–F10"], "free_energy_at_25_C_kJ_per_mol": {"ωB97M-V": 17.3, "PBE0-D3(BJ)": 13.5, "r²SCAN-D4": 4.4, "LC-ωPBE-D3(BJ)": 22.8, "CCSD(T)": 26.3, "ωB97M-V in C-PCM": 8.7}, "energy_without_thermal_terms_by_ωB97M-V_kJ_per_mol": -69.3, "centre": "Al6", "centre's_charge": 1.5, "centre's_neighbours": [{"atoms": "Al6–O5", "group": "O(Si), which leaves", "length_ang": 1.748, "bond_order": 0.57, "charge": -1.08, "hydrogen_bonds_accepted": 0}, {"atoms": "Al6–O7", "group": "OH", "length_ang": 1.747, "bond_order": 0.65, "charge": -1.0, "hydrogen_bonds_accepted": 0, "angle_from_the_leaving_atom": 118}, {"atoms": "Al6–O8", "group": "OH", "length_ang": 1.756, "bond_order": 0.6, "charge": -0.96, "hydrogen_bonds_accepted": 1, "angle_from_the_leaving_atom": 114}, {"atoms": "Al6–O9", "group": "OH₂", "length_ang": 1.877, "bond_order": 0.39, "charge": -0.73, "hydrogen_bonds_accepted": 0, "angle_from_the_leaving_atom": 98}, {"atoms": "Al6–F10", "group": "F", "length_ang": 2.756, "bond_order": 0.11, "charge": -0.68, "hydrogen_bonds_accepted": 2, "angle_from_the_leaving_atom": 84}]}, {"point": "intermediate 1", "what": "an intermediate with the bond whole, and a new group other than water on the metal", "molecules": "AlSiH₅O₆F⁻ + 4 H₂O", "free_energy_at_25_C_kJ_per_mol": {"ωB97M-V": -52.3, "PBE0-D3(BJ)": -57.4, "r²SCAN-D4": -61.4, "LC-ωPBE-D3(BJ)": -44.9, "CCSD(T)": -53.9, "ωB97M-V in C-PCM": -72.3}, "energy_without_thermal_terms_by_ωB97M-V_kJ_per_mol": -137.5, "centre": "Al6", "centre's_charge": 1.57, "centre's_neighbours": [{"atoms": "Al6–O5", "group": "O(Si), which leaves", "length_ang": 1.74, "bond_order": 0.58, "charge": -1.07, "hydrogen_bonds_accepted": 0}, {"atoms": "Al6–O7", "group": "OH", "length_ang": 1.765, "bond_order": 0.58, "charge": -0.94, "hydrogen_bonds_accepted": 1, "angle_from_the_leaving_atom": 107}, {"atoms": "Al6–O8", "group": "OH", "length_ang": 1.771, "bond_order": 0.55, "charge": -0.92, "hydrogen_bonds_accepted": 2, "angle_from_the_leaving_atom": 109}, {"atoms": "Al6–F10", "group": "F", "length_ang": 1.715, "bond_order": 0.55, "charge": -0.67, "hydrogen_bonds_accepted": 0, "angle_from_the_leaving_atom": 109}]}, {"point": "saddle 2", "what": "Between the two ends of its descents, H25 moves from O13 to O5 and H26 moves from O9 to O13.", "unstable_mode_per_cm": "220i", "that_mode_mostly_changes": ["O5–H25", "O9–H26", "O13–H25"], "free_energy_at_25_C_kJ_per_mol": {"ωB97M-V": 15.3, "PBE0-D3(BJ)": 7.8, "r²SCAN-D4": -7.8, "LC-ωPBE-D3(BJ)": 18.9, "CCSD(T)": 23.5, "ωB97M-V in C-PCM": -4.7}, "energy_without_thermal_terms_by_ωB97M-V_kJ_per_mol": -70.7, "centre": "Al6", "centre's_charge": 1.48, "centre's_neighbours": [{"atoms": "Al6–O5", "group": "O(Si), which leaves", "length_ang": 1.957, "bond_order": 0.36, "charge": -1.01, "hydrogen_bonds_accepted": 1}, {"atoms": "Al6–O7", "group": "OH", "length_ang": 1.828, "bond_order": 0.49, "charge": -0.89, "hydrogen_bonds_accepted": 2, "angle_from_the_leaving_atom": 88}, {"atoms": "Al6–O8", "group": "OH", "length_ang": 1.806, "bond_order": 0.55, "charge": -0.94, "hydrogen_bonds_accepted": 1, "angle_from_the_leaving_atom": 88}, {"atoms": "Al6–O9", "group": "OH", "length_ang": 1.83, "bond_order": 0.51, "charge": -0.92, "hydrogen_bonds_accepted": 1, "angle_from_the_leaving_atom": 87}, {"atoms": "Al6–F10", "group": "F", "length_ang": 1.809, "bond_order": 0.46, "charge": -0.71, "hydrogen_bonds_accepted": 0, "angle_from_the_leaving_atom": 179}], "other_changing_bonds": [{"atoms": "O5–H25", "length_ang": 1.365, "bond_order": 0.28}, {"atoms": "O9–H26", "length_ang": 1.509, "bond_order": 0.2}, {"atoms": "O13–H25", "length_ang": 1.099, "bond_order": 0.54}, {"atoms": "O13–H26", "length_ang": 1.045, "bond_order": 0.62}]}, {"point": "intermediate 2", "what": "an intermediate with the bond whole, and a new group other than water on the metal", "molecules": "AlSiH₇O₇F⁻ + 3 H₂O", "free_energy_at_25_C_kJ_per_mol": {"ωB97M-V": -7.9, "PBE0-D3(BJ)": -9.9, "r²SCAN-D4": -21.5, "LC-ωPBE-D3(BJ)": -0.7, "CCSD(T)": -3.2, "ωB97M-V in C-PCM": -29.5}, "energy_without_thermal_terms_by_ωB97M-V_kJ_per_mol": -98.0, "centre": "Al6", "centre's_charge": 1.5, "centre's_neighbours": [{"atoms": "Al6–O5", "group": "OH(Si), which leaves", "length_ang": 2.128, "bond_order": 0.25, "charge": -0.87, "hydrogen_bonds_accepted": 0}, {"atoms": "Al6–O7", "group": "OH", "length_ang": 1.809, "bond_order": 0.51, "charge": -0.89, "hydrogen_bonds_accepted": 2, "angle_from_the_leaving_atom": 85}, {"atoms": "Al6–O8", "group": "OH", "length_ang": 1.795, "bond_order": 0.55, "charge": -0.93, "hydrogen_bonds_accepted": 1, "angle_from_the_leaving_atom": 84}, {"atoms": "Al6–O9", "group": "OH", "length_ang": 1.792, "bond_order": 0.56, "charge": -0.96, "hydrogen_bonds_accepted": 1, "angle_from_the_leaving_atom": 83}, {"atoms": "Al6–F10", "group": "F", "length_ang": 1.78, "bond_order": 0.48, "charge": -0.7, "hydrogen_bonds_accepted": 0, "angle_from_the_leaving_atom": 180}]}, {"point": "saddle 3", "what": "Between the two ends of its descents, Al6–O5 breaks.", "unstable_mode_per_cm": "68i", "that_mode_mostly_changes": ["O5–Al6"], "free_energy_at_25_C_kJ_per_mol": {"ωB97M-V": -11.7, "PBE0-D3(BJ)": -13.4, "r²SCAN-D4": -21.6, "LC-ωPBE-D3(BJ)": -4.2, "CCSD(T)": -8.8, "ωB97M-V in C-PCM": -28.3}, "energy_without_thermal_terms_by_ωB97M-V_kJ_per_mol": -93.5, "note": "By ωB97M-V, with the thermal terms, it lies under a neighbouring minimum, and so is no barrier from that side.", "centre": "Al6", "centre's_charge": 1.51, "centre's_neighbours": [{"atoms": "Al6–O5", "group": "OH(Si), which leaves", "length_ang": 2.557, "bond_order": 0.14, "charge": -0.89, "hydrogen_bonds_accepted": 0}, {"atoms": "Al6–O7", "group": "OH", "length_ang": 1.794, "bond_order": 0.52, "charge": -0.9, "hydrogen_bonds_accepted": 2, "angle_from_the_leaving_atom": 81}, {"atoms": "Al6–O8", "group": "OH", "length_ang": 1.779, "bond_order": 0.56, "charge": -0.93, "hydrogen_bonds_accepted": 1, "angle_from_the_leaving_atom": 79}, {"atoms": "Al6–O9", "group": "OH", "length_ang": 1.758, "bond_order": 0.62, "charge": -1.0, "hydrogen_bonds_accepted": 0, "angle_from_the_leaving_atom": 80}, {"atoms": "Al6–F10", "group": "F", "length_ang": 1.748, "bond_order": 0.5, "charge": -0.69, "hydrogen_bonds_accepted": 0, "angle_from_the_leaving_atom": 179}]}, {"point": "the products' complex", "molecules": "SiH₄O₄ + AlH₃O₃F⁻ + 3 H₂O", "free_energy_at_25_C_kJ_per_mol": {"ωB97M-V": -31.1, "PBE0-D3(BJ)": -37.3, "r²SCAN-D4": -41.8, "LC-ωPBE-D3(BJ)": -24.0, "CCSD(T)": -30.9, "ωB97M-V in C-PCM": -49.1}, "energy_without_thermal_terms_by_ωB97M-V_kJ_per_mol": -115.0, "centre": "Al6", "centre's_charge": 1.58, "centre's_neighbours": [{"atoms": "Al6–O5", "group": "OH(Si), which leaves", "length_ang": 3.743, "bond_order": 0, "charge": -0.92, "hydrogen_bonds_accepted": 1}, {"atoms": "Al6–O7", "group": "OH", "length_ang": 1.761, "bond_order": 0.58, "charge": -0.94, "hydrogen_bonds_accepted": 1}, {"atoms": "Al6–O8", "group": "OH", "length_ang": 1.76, "bond_order": 0.58, "charge": -0.94, "hydrogen_bonds_accepted": 1}, {"atoms": "Al6–O9", "group": "OH", "length_ang": 1.772, "bond_order": 0.54, "charge": -0.91, "hydrogen_bonds_accepted": 2}, {"atoms": "Al6–F10", "group": "F", "length_ang": 1.714, "bond_order": 0.55, "charge": -0.66, "hydrogen_bonds_accepted": 0}]}], "barrier": {"at_25_C_kJ_per_mol": {"ωB97M-V": 67.6, "PBE0-D3(BJ)": 65.2, "r²SCAN-D4": 53.6, "LC-ωPBE-D3(BJ)": 63.9, "CCSD(T)": 77.3, "ωB97M-V in C-PCM": 67.6}, "range_over_the_methods_kJ_per_mol": 23.7, "that_range_as_percent_of_ωB97M-V's_barrier": 35, "by_ωB97M-V_it_runs": "from intermediate 1 to saddle 2", "its_parts_by_ωB97M-V_kJ_per_mol": {"energy_in_a_vacuum": 67.9, "the_continuum": -1.1, "zero_point_energy": -5.8, "thermal_enthalpy": -6.1, "minus_T_times_entropy": 12.7}, "the_same_rise_by_the_structures'_B3LYP-D4_kJ_per_mol": 68.2}, "rates": [{"celsius": 25, "barrier_by_ωB97M-V_kJ_per_mol": 67.6, "log10_of_the_rate_per_second_with_1_mol_per_L_of_etchant": {"ωB97M-V": 1.0, "PBE0-D3(BJ)": 1.4, "r²SCAN-D4": 3.4, "LC-ωPBE-D3(BJ)": 1.6, "CCSD(T)": -0.8, "ωB97M-V in C-PCM": 0.9}}, {"celsius": 80, "barrier_by_ωB97M-V_kJ_per_mol": 69.7, "log10_of_the_rate_per_second_with_1_mol_per_L_of_etchant": {"ωB97M-V": 2.6, "PBE0-D3(BJ)": 2.9, "r²SCAN-D4": 4.6, "LC-ωPBE-D3(BJ)": 3.1, "CCSD(T)": 1.1, "ωB97M-V in C-PCM": 2.6}}], "net_reaction": {"about": "That bond's reaction with the neutral reagent, between separate molecules in the continuum with no explicit water, each at 1 mol/L but for water, which is pure. Against eight measured equilibria, ωB97M-V's net reactions are 28 kJ/mol (109%) too favourable for the four in which HF replaces a borate's OH, and 6 (47%) off on average for the rest. Against the NBS tables (Wagman et al., J. Phys. Chem. Ref. Data 11, Suppl. 2, 1982), ωB97M-V in SMD hydrates a lone HF 14 kJ/mol (43%) too weakly, and a water 4 kJ/mol (16%) too strongly, which by itself makes the side with HF too high.", "smiles": "F + [OH][Al]([OH])(<-[OH2])[O][Si](O)(O)O >> O[Si](O)(O)O + [OH][Al]([OH])(<-[OH2])[F]", "free_energy_at_25_C_kJ_per_mol": {"ωB97M-V": -40.3, "PBE0-D3(BJ)": -37.3, "r²SCAN-D4": -40.5, "LC-ωPBE-D3(BJ)": -38.7, "CCSD(T)": -40.1, "ωB97M-V in C-PCM": -31.5}, "energy_without_thermal_terms_by_ωB97M-V_kJ_per_mol": -26.8}, "other_saddles_or_held_points": {"about": "These are the structures' own B3LYP-D4 energies, with no thermal terms, above the reactants' complex. None is on the paths above.", "list": [{"between": ["the products' complex", "intermediate 1"], "is_a_saddle": true, "energy_kJ_per_mol": 49.9, "changing_bonds_ang": ["O–Al 2.03", "O–H 1.29", "O–H 1.39", "O–H 1.08", "O–H 1.15"]}]}, "starts_in_the_search": 10846, "series": ["M(OH)₂(H₂O)–OSi(OH)₃, in which what changes is the element M", "Al(OH)₂(H₂O)–OSi(OH)₃ with each etchant"], "structures_ang": {"the separate cluster": ["O 0.134 1.216 2.750", "Al 0.740 0.417 1.334", "O 2.472 0.324 1.316", "O 0.028 -1.332 1.302", "O 0.112 0.955 -0.204", "Si -0.574 0.390 -1.535", "O 0.335 0.539 -2.889", "O -0.872 -1.205 -1.175", "O -1.940 1.174 -1.977", "H -0.822 1.285 2.871", "H 2.945 0.291 2.158", "H -0.344 -1.583 0.410", "H 0.518 -2.089 1.665", "H 1.223 0.153 -2.888", "H -1.303 -1.795 -1.811", "H -2.653 1.261 -1.327"], "the reactants' complex": ["O 0.930 -1.445 -1.304", "Si 1.954 -0.738 -0.230", "O 2.035 -1.659 1.126", "O 3.445 -0.792 -0.929", "O 1.498 0.766 0.101", "Al 0.208 1.880 0.416", "O -1.067 1.066 1.322", "O 0.615 3.391 1.168", "O -0.394 2.199 -1.300", "F -0.724 0.165 -2.532", "O -2.562 -0.361 -0.584", "O -1.285 -2.756 -0.016", "O -0.412 -1.426 2.314", "H 0.325 -0.844 -1.821", "H 1.213 -1.613 1.680", "H 4.199 -0.482 -0.406", "H -1.652 1.599 1.877", "H 1.273 3.960 0.746", "H -1.134 2.811 -1.440", "H -0.552 1.325 -1.902", "H -2.114 0.154 0.127", "H -1.995 -0.196 -1.371", "H -0.455 -2.510 -0.474", "H -1.871 -1.988 -0.222", "H -0.815 -1.993 1.618", "H -0.661 -0.509 2.037"], "saddle 1": ["O -0.927 -1.335 -2.357", "Si 0.356 -0.361 -2.090", "O 1.474 -0.602 -3.279", "O -0.041 1.242 -2.228", "O 0.946 -0.570 -0.616", "Al 0.440 -0.811 1.040", "O 0.496 -2.431 1.691", "O -0.824 0.288 1.565", "O 1.940 -0.060 1.881", "F -1.595 -2.265 -0.119", "O 2.288 2.372 1.141", "O -0.241 2.584 0.237", "O -3.387 -0.696 0.804", "H -1.268 -1.755 -1.497", "H 1.725 -1.516 -3.477", "H -0.488 1.546 -3.032", "H -0.235 -2.933 1.292", "H -1.752 0.034 1.391", "H 2.013 -0.125 2.847", "H 2.148 0.911 1.617", "H 2.907 2.434 0.397", "H 1.383 2.542 0.752", "H -0.539 1.794 0.763", "H -0.202 2.238 -0.680", "H -2.756 -1.384 0.434", "H -3.860 -1.142 1.522"], "intermediate 1": ["O 2.721 0.325 -0.658", "Si 1.399 1.278 -0.852", "O 0.929 1.801 0.636", "O 1.892 2.618 -1.674", "O 0.208 0.516 -1.605", "Al -1.109 -0.620 -1.529", "O -0.434 -2.183 -1.064", "O -2.317 -0.040 -0.370", "O -1.776 -0.996 2.209", "F -1.840 -0.726 -3.077", "O -1.701 2.308 0.789", "O 1.823 -2.059 0.328", "O 0.972 -0.413 2.424", "H 2.528 -0.586 -0.321", "H -0.031 2.062 0.720", "H 2.191 2.500 -2.588", "H -1.046 -2.868 -0.764", "H -3.252 -0.188 -0.568", "H -1.986 -0.679 1.302", "H -0.819 -0.798 2.318", "H -1.961 3.037 0.205", "H -2.009 1.480 0.329", "H 2.311 -2.895 0.301", "H 0.980 -2.200 -0.196", "H 1.328 -1.090 1.807", "H 0.999 0.414 1.897"], "saddle 2": ["O -3.316 -1.045 -0.656", "Si -2.130 -0.467 0.337", "O -2.593 1.096 0.514", "O -2.134 -1.270 1.770", "O -0.652 -0.614 -0.307", "Al 1.136 -0.949 0.414", "O 1.348 0.858 0.594", "O 0.373 -1.944 1.715", "O 1.557 -1.643 -1.226", "F 2.803 -1.260 1.045", "O 1.065 2.102 -1.772", "O -0.525 2.445 1.603", "O 0.074 -0.191 -2.585", "H -3.312 -1.995 -0.844", "H -1.902 1.669 0.941", "H -1.210 -1.628 1.944", "H 2.210 1.079 0.971", "H 0.981 -2.253 2.398", "H 0.466 0.732 -2.474", "H 2.500 -1.821 -1.341", "H 1.941 2.352 -2.102", "H 1.224 1.692 -0.873", "H -0.510 2.352 2.567", "H 0.207 1.846 1.269", "H -0.444 -0.317 -1.624", "H 0.843 -0.826 -2.276"], "intermediate 2": ["O -3.355 -1.073 -0.142", "Si -2.149 -0.141 0.461", "O -2.439 1.310 -0.213", "O -2.106 -0.121 2.084", "O -0.660 -0.728 0.019", "Al 1.241 -0.780 0.975", "O 1.454 0.882 0.293", "O 0.272 -0.988 2.471", "O 1.521 -2.166 -0.127", "F 2.828 -0.823 1.779", "O -0.326 2.872 0.270", "O 1.274 1.054 -2.411", "O 0.186 -1.499 -2.353", "H -3.443 -1.977 0.193", "H -1.713 1.981 -0.080", "H -1.207 -0.449 2.424", "H 2.312 1.256 0.539", "H 0.777 -0.930 3.292", "H 0.576 -0.617 -2.561", "H 2.420 -2.517 -0.080", "H 0.371 2.154 0.292", "H -0.078 3.445 -0.470", "H 1.342 1.018 -1.418", "H 0.593 1.720 -2.587", "H -0.521 -0.987 -0.941", "H 0.832 -1.893 -1.710"], "saddle 3": ["O -2.703 -0.595 -0.012", "Si -1.924 0.397 1.024", "O -3.001 1.626 1.204", "O -1.566 -0.294 2.455", "O -0.477 0.889 0.423", "Al 1.847 -0.052 0.927", "O 1.364 -1.157 -0.401", "O 1.018 -0.321 2.478", "O 2.263 1.597 0.480", "F 3.442 -0.676 1.275", "O -0.946 -2.453 -0.822", "O 1.106 -0.056 -2.852", "O -0.460 1.975 -2.007", "H -2.135 -1.340 -0.352", "H -2.800 2.308 1.861", "H -0.566 -0.369 2.590", "H 2.032 -1.844 -0.546", "H 1.505 -0.848 3.125", "H 0.048 2.799 -2.044", "H 1.524 2.192 0.303", "H -0.954 -3.228 -0.241", "H -0.082 -1.990 -0.629", "H 1.203 -0.482 -1.957", "H 0.614 -0.698 -3.385", "H -0.477 1.332 -0.472", "H 0.125 1.288 -2.424"], "the products' complex": ["O -0.618 0.983 -3.746", "Si -0.071 0.814 -2.209", "O 1.560 0.848 -2.228", "O -0.732 2.082 -1.422", "O -0.611 -0.600 -1.572", "Al 1.856 -0.615 1.244", "O 2.605 0.558 0.165", "O 0.752 0.234 2.320", "O 0.946 -1.756 0.239", "F 3.041 -1.475 2.134", "O -2.775 -0.368 0.212", "O -1.173 1.703 1.215", "O -1.429 -2.503 1.521", "H -0.292 0.366 -4.417", "H 2.014 0.757 -1.336", "H -0.880 1.993 -0.444", "H 2.937 1.385 0.541", "H 0.333 -0.284 3.021", "H -0.014 -1.075 -0.919", "H 1.431 -2.495 -0.156", "H -2.386 0.403 0.678", "H -2.147 -0.498 -0.531", "H -0.437 1.187 1.659", "H -1.348 2.470 1.779", "H -0.559 -2.315 1.103", "H -2.004 -1.798 1.151"]}, "run_times": ["search by a learned potential (OrbMol-v2) plus a model of solvation (26 atoms): 772 s on 32 vCPUs (AMD EPYC).", "convergence of saddles, with the descents to their ends, by B3LYP-D4 in C-PCM water, in PySCF, 7 runs (26 atoms): 462 to 702 s each on 8 vCPUs (AMD EPYC, Intel Xeon).", "relaxation of the lowest candidates by B3LYP-D4 in C-PCM water, in PySCF, 6 runs (16 to 26 atoms): 97 to 551 s each on 8 vCPUs (AMD EPYC).", "search by a learned potential (OrbMol-v2) plus a model of solvation, 5 runs (10 to 26 atoms): 97 to 1,424 s each on 16 vCPUs (AMD EPYC, Intel Xeon).", "vibrations by B3LYP-D4 in C-PCM water, in PySCF, 9 runs (16 to 26 atoms): 237 to 1,566 s each on 16 vCPUs (AMD EPYC, Intel Xeon).", "def2-TZVPD single points in PySCF, in four functionals in SMD water, and in ωB97M-V also in C-PCM and a vacuum, 10 runs (26 atoms): 538 to 761 s each on 8 vCPUs (AMD EPYC, Intel Xeon).", "relaxation of the lowest candidates by B3LYP-D4 in C-PCM water, in PySCF, 4 runs (2 to 10 atoms): 12 to 149 s each on 4 vCPUs (AMD EPYC, Intel Xeon).", "vibrations by B3LYP-D4 in C-PCM water, in PySCF, 4 runs (2 to 10 atoms): 7 to 117 s each on 4 vCPUs (AMD EPYC, Intel Xeon).", "search by a learned potential (OrbMol-v2) plus a model of solvation, 3 runs (2 to 9 atoms): 11 to 208 s each on 4 vCPUs (AMD EPYC).", "def2-TZVPD single points in PySCF, in four functionals in SMD water, and in ωB97M-V also in C-PCM and a vacuum, 5 runs (2 to 16 atoms): 11 to 324 s each on 4 vCPUs (AMD EPYC, Intel Xeon)."]}